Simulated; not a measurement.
{"formula": "TlPbCrCl6", "space_group": "P312", "property": "altermagnetism and spin splitting", "method": {"name": "r²SCAN+U+rVV10 (U = 1 eV on Cr)", "program": "dft", "known_error": "Its classing of a given order agreed with a second analysis for all 137 antiferromagnets in our tests, so it is as sure as the calculated order and structure."}, "notes": ["These values belong to the calculated collinear order, which may well not be the real one, and another order would have others.", "The values leave out spin–orbit coupling.", "The remaining notes are on the crystal's structure and ground state.", "In our tests on five chlorides and bromides, the gap in r²SCAN with a U was up to 1.5 eV too narrow.", "r²SCAN+U+rVV10 can choose the wrong magnetic order, or give one to a crystal that really has none."], "values": {"is_altermagnet": false, "largest_spin_moment_within_a_sphere_μB": 2.75}, "structure": {"cell": {"a": 6.957, "c": 6.369}, "sites": [["Tl", "1a", 0, 0, 0], ["Pb", "1d", "1/3", "2/3", 0.5], ["Cr", "1f", "2/3", "1/3", 0.5], ["Cl", "6l", 0.3951, 0.0551, 0.7193]], "relaxed_in": "r²SCAN+U+rVV10 (U = 1 eV on Cr)", "starting_structure": "a calculated one from the Alexandria database"}, "ground_state": {"method": "r²SCAN+U+rVV10", "program": "dft", "energy_above_hull_meV_per_atom": 78, "magnetic_order": "antiferromagnetic"}, "notes_on_the_results": {"notes": ["In the calculated order, spins are opposed in all of the Cr–Cr pairs at 6.37 Å and in 2/3 at 6.96 Å. The real crystal's pattern can be another.", "It isn't an altermagnet, since a translation takes one spin's atoms to the other's, which makes the two spins' bands the same at every k-point. None of the orders that were searched is one."]}}